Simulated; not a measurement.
{"formula": "C5H10Ag2N4S2", "space_group": "P2/c", "property": "spin–orbit splittings at the band edges", "method": {"name": "r²SCAN with spin–orbit coupling", "program": "dft", "known_error": "In our tests on 11 semiconductors with no atom heavier than tellurium, r²SCAN's split-off energies were typically 5% under the measured ones (in Carrier and Wei, arXiv:cond-mat/0403409), while its gaps are usually too narrow, and its spin splittings have had only one test against measurement (Sakano et al., arXiv:1205.3005)."}, "notes": ["The bands, and so the gap, were made self-consistent with spin–orbit coupling, with no atom moved.", "The crystal has an inversion, which with time reversal keeps every level twofold, so no band's spins are split.", "Coordinates of k are in the reciprocal axes of the conventional cell.", "The remaining notes are on the crystal's structure and ground state.", "r²SCAN+rVV10 puts Cu's and Ag's filled d levels too high, so such a compound's gap is typically 0.6 to 1.1 eV too narrow, and can close."], "values": {"r²SCAN_gap_without_the_coupling_eV": 3.55, "r²SCAN_gap_with_the_coupling_eV": 3.54, "valence_top_at": "near k = (0.33, 0.5, 0)", "conduction_bottom_at": "Γ", "valence_spin_splitting_meV": 0, "valence_spin_splitting_coefficient_α_eV_Å": 0, "conduction_spin_splitting_meV": 0, "conduction_spin_splitting_coefficient_α_eV_Å": 0}, "structure": {"cell": {"a": 5.809, "b": 6.371, "c": 14.081, "beta": 92.18}, "sites": [["Ag", "4g", 0.3997, 0.2178, 0.0407], ["C", "2e", 0, 0.365, 0.25], ["C", "4g", 0.1102, 0.2158, 0.5694], ["C", "4g", 0.1735, 0.2351, 0.3084], ["N", "4g", 0.0657, 0.254, 0.9704], ["N", "4g", 0.3249, 0.3689, 0.3692], ["H", "4g", 0.0935, 0.4679, 0.2022], ["H", "4g", 0.0866, 0.1252, 0.3546], ["H", "4g", 0.225, 0.4516, 0.4141], ["H", "4g", 0.2803, 0.1423, 0.2619], ["H", "4g", 0.3997, 0.4813, 0.3292], ["S", "4g", 0.357, 0.1659, 0.6248]], "relaxed_in": "r²SCAN+rVV10", "starting_structure": "a measured one from the Crystallography Open Database"}, "ground_state": {"method": "r²SCAN+rVV10", "program": "dft", "energy_above_hull_meV_per_atom": 178, "magnetic_order": "none"}, "notes_on_the_results": {"notes": ["Without the coupling, neither edge is a threefold level that lies clear of the other bands, so no split-off energy is given."]}, "run_times": {"this_property": ["r²SCAN single point, 2 runs (46 atoms): 8 s (24 k-points) and 15 s (72 k-points) on 16 vCPUs (AMD EPYC).", "r²SCAN single point with band energies, 3 runs (46 atoms, 24 k-points): from 8 s (bands at 9 k-points) to 20 s (bands at 56 k-points) on 16 vCPUs (AMD EPYC), summing to 39 s.", "r²SCAN+SOC single point with band energies (46 atoms, 24 k-points, with a search for the band edges over many further k-points): 25 s on 16 vCPUs (AMD EPYC).", "Together these used 23 vCPU-minutes."]}}